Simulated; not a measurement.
{"fragment": "B", "formula": "B", "face": "Mo(111)", "about": "Part of a network of reactions for the thermal atomic layer deposition of Mo on itself. The slab was cut from the crystal at rev-vdW-DF2's lattice (a = 3.149 Å), and is 9.7 Å thick, with its lowest 50% of atoms held. In rev-vdW-DF2 its surface energy is 8% above that of the lowest face that was tried, (110). In rev-vdW-DF2's tests of this slab with Cl, CO and an adatom, a finer k-mesh than the energies' moved an energy of adsorption by up to 0.03 eV (1.5%), a wider cell (where the site was the same) by 0.010 eV (0.6%), and more held layers by 0.06 eV (3.7%), where the percentages are of those energies' mean size.", "method": "Plane-wave PAW DFT. rev-vdW-DF2 made the structures and vibrations, from starts that learned potentials proposed, and r²SCAN+rVV10, optB88-vdW and RPBE are single points on those structures. optB88-vdW is close kin to rev-vdW-DF2, so their agreement shows little, and RPBE has no dispersion, so it binds large fragments too weakly. A star marks what is adsorbed. Each fragment is alone in its cell on a clean face, where a film that grows is crowded and rough. Energies are electronic, with no zero-point energy unless they say so. The slab is Mo84, with its lowest 42 atoms held, in a cell of 1.20 nm² by 22.5 Å, with a dipole correction. Its k-mesh is 2×2 shifted for structures and 3×3 shifted for energies, which are extrapolated from a Gaussian smearing of 0.2 eV. Each energy had a search for lower electronic states. rev-vdW-DF2's also tested for a magnet, and the other methods have spin only where it found one. Free molecules and solids were relaxed in rev-vdW-DF2 too, in cells and meshes of their own, and each method has one cutoff for them and the slab. Atoms count as bonded within 1.22 times the sum of their covalent radii plus 0.1 Å, and hollows of different stacking aren't told apart. Wavenumbers are with the slab held still, so by the reduced mass the stretch of a bond to one of its atoms is too low, by up to about half where that atom is much the lighter.", "search": "The learned potential PET-MAD relaxed 32 starts, which were made by docking it at random sites. Another learned potential relaxed 48 more starts. DFT relaxed 1 of the proposed structures.", "known_errors": ["Against 9 binding energies of H, O and small molecules on Ru, Rh and Ir, derived from measurements, the mean absolute error was 0.33 eV (29% of the mean size) in rev-vdW-DF2, 0.49 (43%) in r²SCAN+rVV10, 0.33 (29%) in optB88-vdW and 0.29 (25%) in RPBE. In rev-vdW-DF2, all of them were too strong. RPBE's error is mostly that of NH₃ and two alkanes, which it binds too weakly or not at all. In rev-vdW-DF2, 7 differences between them of over 0.2 eV (0.61 on average) were 25% off, and 100% had the right sign. So rev-vdW-DF2 missed our pass mark (0.2 eV and 25%, with differences under 50% off and 85% right in sign). Trends between faces are barely tested. No measured case had a halogen, a precursor or a large ligand, or was on Mo or a compound.", "No measured case had B, Si, P, a bare cluster or a C–C scission, and the error in an energy of formation grows with each atom.", "A random 75 early fragments were searched again, about three times as hard and from another seed. In rev-vdW-DF2 that found a state over 0.1 eV lower (3% of a mean formation energy) in 6 of them, by at most 0.8 eV. The larger ones among them had had about 50 to 65 starts on PET-MAD, where later ones have 112."], "formation_energy_eV": {"reaction": "BH3(g) → B* + 1.5 H2(g)", "rev-vdW-DF2": -1.2, "r²SCAN+rVV10": -1.33, "optB88-vdW": -1.03, "RPBE": -1.04, "range": "0.30 eV, 26% of their mean size (0.30 eV without RPBE)", "signs": "agree"}, "in_rev-vdW-DF2": {"bonded": "B to 7 Mo", "bonds_to_the_slab_Å": {"B1–Mo(s)": [2.1, 2.47, 2.48, 2.5, 2.74, 2.76, 2.76]}, "bader_charge_e": -0.78, "work_function_eV": {"clean": 4.27, "with_it": 4.36}, "d_band_centre_of_the_bonded_atoms_when_clean_eV": -0.17, "largest_move_of_a_slab_atom_Å": 0.29, "wavenumbers_cm-1": "128 135 542", "structure_Å": "B1 0.00 0.00 0.38; Mo(s) 0.00 0.01 -1.73; Mo(s) -2.50 0.49 -0.69; Mo(s) 0.82 -2.39 -0.69; Mo(s) 1.66 1.93 -0.69; Mo(s) -0.81 2.33 0.04; Mo(s) 2.41 -0.45 0.05; Mo(s) -1.62 -1.85 0.05"}, "run_times": ["a search for a fragment's poses with the learned potential PET-MAD (85 atoms): 102 s on 16 vCPUs (Intel Xeon).", "relaxations with a learned potential, and not DFT (85 atoms): 6 s on one shared H100.", "rev-vdW-DF2 relaxation of a slab, 2 runs (84 to 85 atoms): 71 to 94 s each on 16 vCPUs (AMD EPYC, Intel Xeon).", "rev-vdW-DF2 single point on a slab, with a search for lower electronic states, 3 runs (84 to 85 atoms): 91 to 461 s each on 16 vCPUs (AMD EPYC, Intel Xeon).", "r²SCAN+rVV10 single point on a slab, with a search for lower electronic states, 2 runs (84 to 85 atoms): 209 to 260 s each on 16 vCPUs (AMD EPYC, Intel Xeon).", "optB88-vdW single point on a slab, with a search for lower electronic states, 2 runs (84 to 85 atoms): 73 to 125 s each on 16 vCPUs (Intel Xeon).", "RPBE single point on a slab, with a search for lower electronic states, 2 runs (84 to 85 atoms): 43 to 111 s each on 16 vCPUs (AMD EPYC).", "rev-vdW-DF2 force constants of an adsorbate by finite differences in the DFT code (85 atoms): 394 s on 16 vCPUs (Intel Xeon)."]}